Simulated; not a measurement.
{"material": "amorphous Ga₂O₃", "defect": "Mo in place of Ga", "method": "These results are calculated by density functional theory, in the hybrid HSE06 unless a key names another functional. The film is modelled by 6 periodic cells, with no surface, which were chosen from 8 for a low energy and a wide gap. First the learned potential PET-MAD-S 1.6 quenched them from the melt at about 50 K/ps, with springs to keep hot anions from pairing. r²SCAN then aged each by keeping whichever of over 100 local disturbances lowered it, and r²SCAN+rVV10 relaxed it to zero stress. Plain r²SCAN then relaxed its atoms once more. Each site is a random Ga atom of a cell. The film only relaxes about the defect, and isn't melted or annealed with it, so an impurity that was there during growth may be bonded otherwise. Our plane-wave PAW DFT code relaxed each charge at fixed volume and spin, first in r²SCAN (500 eV) from distorted starts and from the neighbouring charges' structures, and then in HSE06 (450 eV) from the best of those, at the k-point (¼, ¼, ¼), with Γ too for the band edges. Spin–orbit coupling and zero-point motion are left out. Charged cells have Kumagai and Oba's correction, and vertical levels that of Gake et al., both in our own code, with the film's dielectric constants from perturbation theory in r²SCAN, at Γ in one to three of its cells.", "known_error": "In our tests, mostly on vacancies, H and main-group guests in oxides and nitrides, a site's thermodynamic level in HSE06 moved by 0.05 eV in VASP at the same structures (root mean square), by 0.2 in a cell four times as large, and by 0.2 with 60% more starts, which moved a mean of six sites by 0.1. Most hardly moved, and a few by 1 eV or more. Those starts moved HSE06's vertical levels by 0.4 eV, and formation energies in both HSE06 and r²SCAN by 0.2, apart from two sites in Si₃N₄. Where we compared them, HSE06's gaps of such cells lay from about 1.5 eV under measured ones (SiO₂ and AlN) to about 1 over (Nb₂O₅), so whether a level near an edge is in a real film's gap isn't settled.", "check_against_measurements": "In HSE06, eleven vertical levels in amorphous oxides were 0.9 eV from measured absorption, photoemission and detrapping energies (root mean square), which misses our bar of 0.6, though an absorption also has the attraction that these leave out. The error in a change was 1.2 eV, against 2.1 for predicting none. HSE06's thermodynamic levels in two silicate glasses failed against redox potentials in melts: under 80% of pairs were in order, and changes were worse than predicting none. A melt compensates each charge and these cells don't, and the errors follow the defect's charge, by about 1 eV for each unit.", "definitions": "A level is the Fermi level at which two relaxed charges are equal in energy, whatever barrier lies between them. A vertical level keeps the atoms of its first charge, and has no attraction between electron and hole. Each method's edges are its own highest filled and lowest empty levels of the same cell with nothing added. They can be tail states, and they and the film's own traps can lie on the miscoordinated atoms that a fast quench leaves. U is the level at which a charge gains an electron less that at which it loses one. It is given only at sites where every carrier is on or beside the defect, and the spin on the Mo changes in both steps with no bond between anions made or broken, so its mean needn't be the difference of the mean levels. A carrier counts as spread if under about half of it lies in a sphere of 15 atoms' volume. So small a cell can't hold a shallow, hydrogen-like state. A state with no unpaired electron is spin-restricted. Each method has its own state of each charge, which is the lowest that it found, except that one with a spread carrier has to be 0.7 eV lower to count, and one with a carrier trapped elsewhere 0.5 eV. Charges that weren't tried can be lower, as the film itself can trap further carriers. A bond is any contact within 0.45 Å of the covalent radii's sum that no third atom bridges at over 80°. Formation energies have the Fermi level at the method's own valence edge, and exchange atoms with bcc Mo and α-Ga. They leave out what the glass itself gained, where undoing the defect shows a gain. If the Mo held all the change, its formal valence would be the charge plus 3. An atom's spin or share is that in its Voronoi cell.", "charges_tried": ["+3", "+2", "+1", "0", "−1"], "site": "6 of 6", "place_angstrom": [3.2, 9.1, 7.88], "bonds_of_the_Ga_that_was_there_in_r2scan": "O at 1.84, O at 1.84, O at 1.92, O at 1.94, O at 1.97 Å", "the_host_cells_atoms_by_number_of_bonds_in_r2scan": {"Ga": {"4": 22, "5": 18, "6": 2}, "O": {"2": 3, "3": 56, "4": 4}}, "structure_before_relaxing_made_from_the_r2scan_host": {"lattice_angstrom": [[10.767, -0.296, 0.068], [-0.297, 10.896, -0.041], [0.068, -0.041, 10.843]], "positions_angstrom": {"Ga1": [1.14, 9.29, 4.59], "Ga2": [8.13, 7.17, 9.25], "Ga3": [4.79, 4.86, 0.23], "Ga4": [2.76, 0.01, 2.78], "Ga5": [1.93, 0.48, 8.75], "Ga6": [10.46, 2.01, 8.88], "Ga7": [9.62, 10.47, 2.36], "Ga8": [2.63, 6.65, 9.75], "Ga9": [4.43, 1.13, 6.6], "Ga10": [5.37, 4.27, 3.19], "Ga11": [-0.05, 8.77, 7.74], "Ga12": [5.37, 4.88, 6.39], "Ga13": [1.69, 6.55, 6.71], "Ga14": [8.33, 4.07, 7.97], "Ga15": [5.57, 1.28, 2.25], "Ga16": [6.08, 7.31, 3.98], "Ga17": [6.95, 11.04, 4.67], "Ga18": [4.02, 10.32, 0.0], "Ga19": [9.45, 6.31, 5.85], "Ga20": [8.25, 4.19, 0.0], "Ga21": [6.28, 8.05, 6.69], "Ga22": [5.65, 3.15, 8.64], "Ga23": [2.65, 7.14, 3.75], "Ga24": [8.39, 2.48, 2.87], "Ga25": [3.41, 2.12, 11.18], "Ga26": [9.33, 2.96, 5.45], "Ga27": [10.01, 5.32, 2.82], "Ga28": [4.48, 9.49, 4.92], "Ga29": [5.53, 7.92, 10.11], "Ga30": [7.33, 6.42, 1.52], "Ga31": [8.85, 9.33, 5.57], "Ga32": [0.51, 1.8, 3.92], "Ga33": [7.67, 0.89, 7.79], "Ga34": [1.18, 8.7, 1.13], "Ga35": [2.63, 3.78, 7.97], "Ga36": [0.85, 4.3, 10.81], "Ga37": [6.8, 9.46, 1.71], "Ga38": [7.45, 1.35, 10.71], "Ga39": [9.34, 10.01, 10.29], "Ga40": [2.76, 3.79, 5.13], "Ga41": [2.18, 4.18, 2.38], "O42": [0.66, 10.89, 3.37], "O43": [6.39, 8.95, 4.95], "O44": [4.17, 9.08, 9.45], "O45": [4.62, 4.16, 4.86], "O46": [1.85, 3.05, 0.83], "O47": [8.11, 0.2, 9.44], "O48": [8.92, 5.49, 1.32], "O49": [6.5, -0.11, 2.95], "O50": [2.04, 2.83, 3.69], "O51": [9.03, 2.27, 7.66], "O52": [2.38, 5.37, 3.85], "O53": [0.07, 2.28, 5.57], "O54": [6.5, 7.65, 8.47], "O55": [3.31, 2.58, 6.48], "O56": [-0.04, 7.01, 7.15], "O57": [5.67, 0.92, 0.41], "O58": [4.03, 4.42, 1.88], "O59": [1.33, 8.23, 2.96], "O60": [5.92, 6.48, 5.75], "O61": [3.74, 1.43, 2.11], "O62": [6.7, 3.9, 7.17], "O63": [8.67, 10.06, 3.92], "O64": [8.17, 10.5, 0.97], "O65": [7.73, 10.59, 6.42], "O66": [5.39, 0.42, 5.21], "O67": [0.04, 0.58, 9.38], "O68": [8.01, 1.86, 4.66], "O69": [8.22, 2.55, 1.02], "O70": [10.43, 9.47, 0.98], "O71": [10.1, 3.4, 10.07], "O72": [6.35, 2.79, 2.83], "O73": [1.39, 9.46, 8.58], "O74": [2.65, 9.86, 1.26], "O75": [4.5, 3.23, 10.19], "O76": [6.45, 5.7, 3.11], "O77": [9.35, 8.56, 9.07], "O78": [8.32, 7.74, 6.36], "O79": [4.35, 6.46, 10.46], "O80": [1.32, 7.36, -0.02], "O81": [1.92, 4.76, 6.51], "O82": [9.19, 4.58, 6.39], "O83": [7.26, 7.95, 2.61], "O84": [0.71, 5.12, 1.68], "O85": [3.22, 0.03, 7.41], "O86": [4.56, 8.86, 6.66], "O87": [2.82, 10.2, 4.4], "O88": [4.4, 4.49, 7.96], "O89": [2.01, 4.9, 9.48], "O90": [1.53, 2.37, 8.52], "O91": [10.02, 1.42, 2.63], "O92": [5.3, 9.14, 0.75], "O93": [4.32, 7.93, 3.7], "O94": [5.84, 1.42, 7.87], "O95": [7.25, 7.6, 0.01], "O96": [9.37, 3.82, 3.69], "O97": [3.19, 0.66, 10.14], "O98": [7.31, 2.98, 9.57], "O99": [10.65, 9.31, 6.05], "O100": [2.78, 7.21, 8.01], "O101": [6.56, 5.01, 0.49], "O102": [8.53, 5.39, 9.23], "O103": [2.04, 7.79, 5.41], "O104": [9.96, 6.56, 4.15], "Mo105": [3.2, 9.1, 7.88]}}, "gap_in_hse06_ev": 3.7, "gap_in_r2scan_ev": 2.48, "levels": [{"charges": "+3/+2", "above_valence_edge_in_hse06_ev": 1.54, "below_conduction_edge_in_hse06_ev": 2.16, "above_valence_edge_in_r2scan_ev": 0.92}, {"charges": "+2/+1", "above_valence_edge_in_hse06_ev": 2.46, "below_conduction_edge_in_hse06_ev": 1.24, "above_valence_edge_in_r2scan_ev": 1.74}, {"charges": "+1/0", "above_valence_edge_in_hse06_ev": 3.63, "below_conduction_edge_in_hse06_ev": 0.06, "above_valence_edge_in_r2scan_ev": 2.86}, {"charges": "0/−1", "above_valence_edge_in_hse06_ev": 4.84, "below_conduction_edge_in_hse06_ev": -1.14, "above_valence_edge_in_r2scan_ev": 3.64, "notes_on_hse06": ["Here it lies above the conduction edge, so charge −1 is at best metastable."]}], "vertical_levels": [{"from_charge": "+3", "to_charge": "+2", "above_valence_edge_in_hse06_ev": 2.83, "below_conduction_edge_in_hse06_ev": 0.87}, {"from_charge": "+2", "to_charge": "+3", "above_valence_edge_in_hse06_ev": 0.39, "below_conduction_edge_in_hse06_ev": 3.31}, {"from_charge": "+2", "to_charge": "+1", "above_valence_edge_in_hse06_ev": 3.82, "below_conduction_edge_in_hse06_ev": -0.13, "notes_on_hse06": ["Here it lies within the conduction band."]}, {"from_charge": "+1", "to_charge": "+2", "above_valence_edge_in_hse06_ev": 1.17, "below_conduction_edge_in_hse06_ev": 2.53}, {"from_charge": "0", "to_charge": "+1", "above_valence_edge_in_hse06_ev": 2.51, "below_conduction_edge_in_hse06_ev": 1.19}, {"from_charge": "−1", "to_charge": "0", "above_valence_edge_in_hse06_ev": 1.98, "below_conduction_edge_in_hse06_ev": 1.72}], "u_by_charge_in_hse06_ev": {"+2": 0.92, "+1": 1.18, "0": 1.21}, "states_in_hse06": [{"charge": "+3", "unpaired_electrons": 0, "lowest_of_the_charges_tried_at_fermi_levels": "below 1.54 eV", "formation_energy_in_r2scan_ev": -3.27, "correction_included_in_hse06_ev": 1.87, "bonds_of_the_added_Mo": "O at 1.72, O at 1.75, O at 1.85, O at 1.91, O at 1.96 Å", "unpaired_electrons_tried_in_either_method": [0], "starts": {"HSE06": 1, "r²SCAN": 6}, "largest_force_ev_per_angstrom": 0.042, "relaxed_positions_of_atoms_that_moved_over_0.15_angstrom": {"Ga21": [6.52, 7.92, 6.66], "Ga28": [4.6, 9.58, 4.61], "Ga29": [5.65, 7.79, 10.14], "O44": [4.17, 9.17, 9.29], "O49": [6.25, -0.28, 3.03], "O73": [1.39, 9.52, 8.33], "O80": [1.32, 7.56, -0.15], "O86": [4.37, 8.87, 6.54], "O92": [5.3, 9.12, 0.59]}}, {"charge": "+2", "unpaired_electrons": 1, "carriers": "on or beside the defect", "lowest_of_the_charges_tried_at_fermi_levels": "above 1.54 eV and below 2.46 eV", "formation_energy_in_r2scan_ev": -2.35, "correction_included_in_hse06_ev": 0.92, "bonds_of_the_added_Mo": "O at 1.76, O at 1.85, O at 1.93, O at 1.94, O at 1.99 Å", "atoms_with_most_spin": [{"atom": "Mo105", "spin": 0.77}], "unpaired_electrons_tried_in_either_method": [1], "starts": {"HSE06": 1, "r²SCAN": 7}, "largest_force_ev_per_angstrom": 0.013, "relaxed_positions_of_atoms_that_moved_over_0.15_angstrom": {"Ga11": [-0.19, 8.75, 7.63], "Ga21": [6.46, 7.97, 6.66], "Ga28": [4.58, 9.57, 4.71], "O49": [6.33, -0.21, 3.0], "O73": [1.37, 9.46, 8.28], "O80": [1.3, 7.51, -0.08], "O103": [2.09, 7.88, 5.53]}}, {"charge": "+1", "unpaired_electrons": 2, "carriers": "on or beside the defect", "lowest_of_the_charges_tried_at_fermi_levels": "above 2.46 eV and below 3.63 eV", "formation_energy_in_r2scan_ev": -0.61, "correction_included_in_hse06_ev": 0.3, "bonds_of_the_added_Mo": "O at 1.87, O at 1.94, O at 1.97, O at 2.01, O at 2.06, O at 2.48 Å", "atoms_with_most_spin": [{"atom": "Mo105", "spin": 1.57}], "unpaired_electrons_tried_in_either_method": [0, 2], "starts": {"HSE06": 1, "r²SCAN": 10}, "largest_force_ev_per_angstrom": 0.019, "relaxed_positions_of_atoms_that_moved_over_0.15_angstrom": {"Ga28": [4.59, 9.54, 4.82], "O86": [4.7, 8.94, 6.65], "O100": [2.68, 7.1, 8.08], "O103": [2.15, 7.91, 5.6], "Mo105": [3.12, 8.94, 7.64]}}, {"charge": "0", "unpaired_electrons": 3, "carriers": "on or beside the defect", "lowest_of_the_charges_tried_at_fermi_levels": "above 3.63 eV", "formation_energy_in_r2scan_ev": 2.25, "bonds_of_the_added_Mo": "O at 1.98, O at 2.01, O at 2.04, O at 2.06, O at 2.09, O at 2.56 Å", "atoms_with_most_spin": [{"atom": "Mo105", "spin": 2.35}, {"atom": "O86", "spin": 0.12, "from_the_added_atom_angstrom": 2.0, "bonds": "Ga at 1.85, Ga at 1.86, Mo at 1.98 Å"}, {"atom": "O100", "spin": 0.1, "from_the_added_atom_angstrom": 2.1, "bonds": "Ga at 1.81, Ga at 1.82, Mo at 2.06 Å"}], "other_minima": [{"uncorrected_energy_over_this_in_hse06_ev": 0.46, "unpaired_electrons": 1, "carriers": "some spread over the cell"}], "unpaired_electrons_tried_in_either_method": [1, 3], "starts": {"HSE06": 2, "r²SCAN": 11}, "largest_force_ev_per_angstrom": 0.04, "relaxed_positions_of_atoms_that_moved_over_0.15_angstrom": {"O73": [1.24, 9.5, 8.6], "O86": [4.73, 8.9, 6.64], "O100": [2.84, 6.97, 8.03], "O103": [2.11, 7.89, 5.56], "Mo105": [3.04, 8.99, 7.67]}}, {"charge": "−1", "unpaired_electrons": 2, "carriers": "on or beside the defect", "formation_energy_in_r2scan_ev": 5.89, "correction_included_in_hse06_ev": 0.01, "bonds_of_the_added_Mo": "O at 1.94, O at 2.00, O at 2.12, O at 2.13, O at 2.20, O at 2.32, Ga at 2.77 Å", "shortest_new_or_shortened_unbridged_contacts_between_the_films_cations": ["Ga8–Ga13 at 2.76 Å"], "atoms_with_most_spin": [{"atom": "Mo105", "spin": 1.65}, {"atom": "O44", "spin": 0.11, "from_the_added_atom_angstrom": 2.0, "bonds": "Ga at 1.87, Ga at 1.92, Mo at 2.00 Å"}], "other_minima": [{"uncorrected_energy_over_this_in_hse06_ev": -0.45, "unpaired_electrons": 4, "carriers": "some away from the defect"}, {"uncorrected_energy_over_this_in_hse06_ev": -0.45, "unpaired_electrons": 2, "carriers": "some away from the defect"}], "unpaired_electrons_tried_in_either_method": [0, 2, 4], "starts": {"HSE06": 3, "r²SCAN": 12}, "largest_force_ev_per_angstrom": 0.029, "relaxed_positions_of_atoms_that_moved_over_0.15_angstrom": {"Ga1": [1.24, 9.45, 4.7], "Ga8": [2.51, 6.77, 9.58], "Ga10": [5.32, 4.32, 3.34], "Ga12": [5.09, 5.29, 6.62], "Ga13": [1.88, 6.45, 6.91], "Ga21": [6.49, 8.07, 6.66], "Ga23": [2.7, 7.22, 3.98], "Ga31": [8.95, 9.44, 5.59], "Ga35": [2.45, 3.66, 7.92], "O45": [4.56, 4.35, 5.01], "O52": [2.32, 5.48, 3.93], "O55": [3.14, 2.39, 6.34], "O58": [4.02, 4.57, 1.98], "O59": [1.41, 8.3, 3.13], "O60": [6.23, 6.51, 5.71], "O62": [6.52, 4.37, 7.5], "O71": [10.08, 3.28, 10.18], "O75": [4.58, 3.22, 10.34], "O78": [8.49, 7.84, 6.42], "O80": [1.43, 7.29, 0.16], "O81": [1.74, 4.66, 6.51], "O85": [3.27, -0.14, 7.42], "O86": [4.81, 9.01, 6.7], "O88": [4.18, 4.17, 7.97], "O89": [1.85, 4.95, 9.38], "O100": [3.79, 6.63, 7.03], "O103": [2.13, 8.02, 5.67], "Mo105": [3.17, 8.65, 7.65]}}]}